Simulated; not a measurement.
{"step": "cyclo[CH(O)CH2CH2CHCHCH2CH2CH]* + O* → cyclo[C(O)CH2CH2CHCHCH2CH2CH]* + OH*", "face": "Pt(111)", "about": "Part of a network of reactions for the thermal atomic layer deposition of Pt on itself. The slab was cut from the crystal at rev-vdW-DF2's lattice (a = 3.954 Å), and is 6.8 Å thick, with its lowest 50% of atoms held. In rev-vdW-DF2's tests of this slab with Cl, CO and an adatom, a finer k-mesh than the energies' moved an energy of adsorption by up to 0.02 eV (1.5%), a wider cell (where the site was the same) by 0.03 eV (1.7%), and more held layers by 0.04 eV (2.7%), where the percentages are of those energies' mean size.", "method": "Plane-wave PAW DFT in our DFT code. rev-vdW-DF2 made the structures and vibrations, from starts that learned potentials proposed, and r²SCAN+rVV10, optB88-vdW and RPBE are single points on those structures. optB88-vdW is close kin to rev-vdW-DF2, so their agreement shows little, and RPBE has no dispersion, so it binds large fragments too weakly. A star marks what is adsorbed. Each fragment is alone in its cell on a clean face, where a film that grows is crowded and rough. Energies are electronic, with no zero-point energy unless they say so. The slab is Pt100, with its lowest 50 atoms held, in a cell of 1.69 nm² by 25 Å, with a dipole correction. Its k-mesh is 2×2 shifted for structures and 2×2 shifted for energies, which are extrapolated from a Gaussian smearing of 0.2 eV. Each energy had a search for lower electronic states. rev-vdW-DF2's also tested for a magnet, and the other methods have spin only where it found one. Wavenumbers are with the slab held still, so by the reduced mass the stretch of a bond to one of its atoms is too low, by up to about half where that atom is much the lighter. Reactants and products are each at their lowest found, and apart, from runs that aren't among those timed here. Atoms count as bonded within 1.22 times the sum of their covalent radii plus 0.1 Å, and hollows of different stacking aren't told apart.", "search": "The learned potential PET-MAD began 18 scans and 40 guesses with the bonds half made, and refined the lowest, which it also tried at 24 other places. Another learned potential climbed from 32 copies of the lowest tops. DFT tried 2 of the lowest paths, and a lower one may exist. Moves between sites and conformers are taken to be faster than the step. One calculator jumped between all these structures, which is the likely cause of any warning on its trajectory's energy.", "known_errors": ["Against 15 barriers of small molecules on Ru, Rh, Ir and NiAl, derived from measurements (three are those of functionals that match molecular beams, one of them RPBE), the mean absolute error was 0.41 eV (46% of the mean size) in rev-vdW-DF2, 0.50 (55%) in r²SCAN+rVV10, 0.35 (39%) in optB88-vdW and 0.16 (18%) in RPBE. On average rev-vdW-DF2 put the 7 from the gas 0.56 eV (77%) too low, the 5 splittings on the surface 0.29 eV (31%) too low and the 3 recombinations 0.28 eV (22%) too high. In rev-vdW-DF2, 29 differences between them of over 0.2 eV (0.87 on average) were 58% off, and 86% had the right sign. So rev-vdW-DF2 missed our pass mark (0.2 eV and 25%, with differences under 50% off and 85% right in sign). RPBE met it. Trends between faces are barely tested. No measured case had a halogen, a precursor or a large ligand, or was on Mo or a silicide.", "A random 162 steps were searched again on PET-MAD alone, about three times as hard and from another seed. In rev-vdW-DF2 its top was over 0.1 eV lower (about 14% of a typical barrier) in 24, and that much higher in 11. Only 10 of the lower ones were converged saddles that lead to the products, and those were at most 0.5 eV lower.", "As a test of the program alone, VASP made r²SCAN+rVV10 single points on the same structures for 1099 steps of smaller fragments without spin. Its barriers differed from our DFT code's by a mean 0.004 eV (0.6% of their mean size), and by at most 0.03."], "outcome": "The top is a saddle that was converged on DFT's forces, with a negative curvature along its mode. DFT relaxations from its two sides gave the structures before and after it. Those could stop at 0.05 eV/Å, so either may be a shelf and no true minimum.", "top_above_the_reactants_eV": {"rev-vdW-DF2": 1.49, "r²SCAN+rVV10": 1.74, "optB88-vdW": 1.46, "RPBE": 1.43, "range": "0.31 eV, 20% of their mean size (0.28 eV without RPBE)"}, "reaction_energy_eV": {"rev-vdW-DF2": -0.85, "r²SCAN+rVV10": -0.85, "optB88-vdW": -0.87, "RPBE": -1.05, "range": "0.20 eV, 22% of their mean size (0.02 eV without RPBE)", "signs": "agree"}, "rates": {"about": "By transition-state theory, at kT/h over the highest in free energy of the top and the two sides, with no tunnelling, diffusion or count of equivalent paths. Where two fragments meet, a constant is per site, and is to be multiplied by both coverages. The adsorbate's atoms vibrate harmonically on a rigid slab, with imaginary modes and those under 50 cm⁻¹ raised to that, which understates the entropy of what is loosely bound.", "°C": [200, 300, 400], "forward": {"rev-vdW-DF2_zero_point_change_to_the_top_eV": -0.09, "rev-vdW-DF2_prefactor_over_the_top_at_300_°C_per_s": "1.3e+13", "log10_rate_constant_per_s": {"rev-vdW-DF2": [-1.9, 0.8, 2.7], "r²SCAN+rVV10": [-4.5, -1.3, 0.9], "optB88-vdW": [-1.5, 1.1, 2.9], "RPBE": [-1.2, 1.3, 3.1], "range": [3.3, 2.6, 2.2], "range_without_RPBE": [3.0, 2.4, 2.0]}}, "backward": {"rev-vdW-DF2_zero_point_change_to_the_top_eV": -0.13, "rev-vdW-DF2_prefactor_over_the_top_at_300_°C_per_s": "2.3e+12", "log10_rate_constant_per_s": {"rev-vdW-DF2": [-11.1, -7.0, -4.1], "r²SCAN+rVV10": [-13.8, -9.2, -6.0], "optB88-vdW": [-11.0, -7.0, -4.1], "RPBE": [-12.6, -8.3, -5.2], "range": [2.8, 2.2, 1.9], "range_without_RPBE": [2.8, 2.2, 1.9]}}}, "in_rev-vdW-DF2": {"apart": {"cyclo[CH(O)CH2CH2CHCHCH2CH2CH]*": "O to 1 Pt; C to 1 Pt (×3)", "O*": "O to 3 Pt", "OH*": "O to 2 Pt", "cyclo[C(O)CH2CH2CHCHCH2CH2CH]*": "O to 1 Pt; C to 1 Pt (×3)"}, "along_the_path": {"before": {"eV_against_the_top_on_the_structures_mesh": -1.2, "parting_C2–H3_Å": 1.1, "forming_H3–O22_Å": 2.4, "bonded": "O to 2 Pt; C to 1 Pt (×3); O to 3 Pt"}, "top": {"eV_against_the_top_on_the_structures_mesh": 0.0, "parting_C2–H3_Å": 1.34, "forming_H3–O22_Å": 1.39, "bonded": "O to 1 Pt; C to 1 Pt (×3); O to 2 Pt"}, "after": {"eV_against_the_top_on_the_structures_mesh": -2.38, "parting_C2–H3_Å": 2.53, "forming_H3–O22_Å": 0.99, "bonded": "O to 1 Pt; C to 1 Pt (×3); O to 2 Pt"}}, "at_the_top": {"bonds_to_the_slab_Å": {"O1–Pt(s)": [1.98], "C4–Pt(s)": [2.08], "C12–Pt(s)": [2.13], "C14–Pt(s)": [2.16], "O22–Pt(s)": [2.05, 2.09]}, "own_bonds_Å": {"O1–C2": 1.35, "C2–H3": 1.34, "C2–C4": 1.54, "C4–C6": 1.53, "C6–C9": 1.54, "C9–C12": 1.51, "C12–C14": 1.5, "C14–C16": 1.54, "C2–C19": 1.52, "C16–C19": 1.56}, "bader_charge_e": -0.68, "bader_charges_e": {"O1": -0.91, "C2": 0.47, "C4": -0.07, "C6": 0.03, "C9": 0.04, "C12": -0.04, "C14": -0.05, "C16": 0.04, "C19": 0.05, "O22": -0.74}, "work_function_eV": {"clean": 5.94, "with_it": 5.04}, "d_band_centre_of_the_bonded_atoms_when_clean_eV": -2.17, "largest_move_of_a_slab_atom_Å": 0.31, "wavenumbers_cm-1": "1541i 86 112 132 191 211 239 251 285 300 316 341 349 389 422 481 501 519 561 621 647 686 734 763 808 813 825 890 948 954 973 983 994 1043 1066 1091 1130 1143 1170 1201 1203 1213 1237 1259 1281 1284 1301 1323 1340 1344 1387 1391 1402 1419 1443 2833 2852 2880 2893 2901 2905 2921 2968 2971 2987 3026", "structure_Å": "O1 0.00 0.00 1.76; C2 -1.00 0.45 2.55; H3 -1.75 -0.65 2.39; C4 -2.04 1.47 2.07; H5 -3.03 0.97 2.06; C6 -2.31 2.73 2.91; H7 -2.75 2.42 3.87; H8 -3.14 3.24 2.38; C9 -1.21 3.77 3.18; H10 -1.69 4.76 3.21; H11 -0.81 3.62 4.21; C12 0.00 3.86 2.29; H13 0.53 4.81 2.49; C14 0.99 2.72 2.33; H15 2.01 3.14 2.34; C16 0.96 1.69 3.48; H17 1.79 1.01 3.29; H18 1.23 2.27 4.38; C19 -0.30 0.84 3.84; H20 -0.98 1.36 4.53; H21 0.06 -0.07 4.36; O22 -2.45 -1.55 1.60; Pt(s) -0.31 -0.56 -0.11; Pt(s) -1.84 1.90 0.04; Pt(s) -0.41 4.29 0.24; Pt(s) 1.06 2.00 0.30; Pt(s) -1.83 -2.96 0.18; Pt(s) -3.34 -0.56 0.04"}}, "notes": ["Whatever has over nine atoms other than H is in a wider cell than the rest. Each energy is taken against its own cell's clean slab."], "run_times": ["a search for a fragment's poses with the learned potential PET-MAD (121 atoms): 834 s on 16 vCPUs (AMD EPYC).", "a search for a step's saddles with the learned potential PET-MAD (122 atoms): 884 s on 16 vCPUs (Intel Xeon).", "rev-vdW-DF2 search for a saddle and its ends in our DFT code, with the learned potential PET-MAD choosing the steps (122 atoms): 1,533 s on 16 vCPUs (AMD EPYC).", "rev-vdW-DF2 relaxation of a slab in our DFT code (100 atoms): 124 s on 16 vCPUs (Intel Xeon).", "rev-vdW-DF2 single point on a slab in our DFT code, with a search for lower electronic states, 3 runs (100 to 122 atoms): 39 to 723 s each on 16 vCPUs (AMD EPYC).", "r²SCAN+rVV10 single point on a slab in our DFT code, with a search for lower electronic states, 2 runs (100 to 122 atoms): 258 to 324 s each on 16 vCPUs (AMD EPYC).", "optB88-vdW single point on a slab in our DFT code, with a search for lower electronic states, 2 runs (100 to 122 atoms): 83 to 97 s each on 16 vCPUs (AMD EPYC).", "RPBE single point on a slab in our DFT code, with a search for lower electronic states, 2 runs (100 to 122 atoms): 101 to 174 s each on 16 vCPUs (AMD EPYC, Intel Xeon).", "searches for saddles and their ends with a learned potential, and not DFT (122 atoms): 10 s on one shared H100.", "rev-vdW-DF2 force constants of an adsorbate by finite differences in our DFT code, 4 runs (122 atoms): 971 to 2,289 s each on 16 vCPUs (AMD EPYC, Intel Xeon)."]}